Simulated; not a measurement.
{"formula": "RaFeN3", "space_group": "Cmcm", "property": "magnetocrystalline anisotropy and orbital moments", "method": {"name": "r²SCAN with spin–orbit coupling, in the projected form, by second variation", "program": "dft", "known_error": "On insulators with first-row d³ or high-spin d⁵ ions in our tests, it missed the measured anisotropy by up to 0.35 meV per magnetic atom. On eight of those in the DFT code, second variation missed by up to 0.13 meV, which was half of that crystal's measured value, and gave the wrong sign for one with a tiny anisotropy. r²SCAN has no unique form for spins that can tilt. On 60 random magnets with small cells, in the DFT code but with older PAW data and coarser k-meshes, the spin–orbit part in its multicollinear form, which we trust less, differed from the projected form's by a median of 21%, and had the other sign for 6. In the projected form, second variation came within 10% of self-consistent runs for 56 of the 58 of those that had both."}, "notes": ["In the calculated order, spins are opposed in all of the Fe–Fe pairs at 3.65 Å and in none at 4.21 Å. The real crystal's pattern can be another.", "With so heavy an element, second variation can be a third off a self-consistent result.", "The anisotropy is for 0 K, and includes the dipolar energy. We haven't tested the orbital moments against measurements.", "An element's sites are numbered as they come in the structure.", "The remaining notes are on the crystal's structure and ground state.", "Nearly all the compounds of Ra from which the hull is built are copies of like elements' compounds, so a missing competing phase is likelier than usual.", "r²SCAN can choose the wrong magnetic order, or give one to a crystal that really has none."], "caution": "The crystal's structure or ground state is in some doubt; see the notes after the results.", "values": {"anisotropy_constant_MJ_per_m3": 0.4, "anisotropy_energy_meV_per_magnetic_atom": 0.2, "easy_axis": "b", "hard_axis": "a", "direction_is_clear_of_the_known_error": false, "orbital_moments_μB": {"spins along b": {"Fe": 0.027}, "spins along c": {"Fe": 0.023}}}, "structure": {"cell": {"a": 4.206, "b": 12.94, "c": 5.89}, "sites": [["Ra", "4c", 0, 0.377, 0.25], ["Fe", "4c", 0, 0.0834, 0.25], ["N", "4a", 0, 0, 0], ["N", "8g", 0.1466, 0.6724, 0.25]], "relaxed_in": "r²SCAN", "starting_structure": "a guess, made by putting other elements into another crystal's structure, with its cell estimated from like compounds, by learned potentials and a fit to DFT's volumes"}, "ground_state": {"method": "r²SCAN", "program": "dft", "energy_above_hull_meV_per_atom": 0, "magnetic_order": "antiferromagnetic"}, "notes_on_the_results": {"notes": ["Spin–orbit coupling is added to the collinear state by second variation. In r²SCAN the spin moments within atomic spheres are Fe ±2.52, N2 ±0.16 μB. Without spin–orbit coupling, and on a rough k-mesh, the gap is about 0.5 eV.", "The easiest direction comes out as b. Spins along c cost 0.201 meV per magnetic atom more, and along a, the hardest, 0.309. The barrier between the first two is K = 0.40 MJ/m³, to within about 0.03 from the k-points and their smearing. In our tests on insulators semilocal functionals have missed by as much as this K, so which direction is easiest is in some doubt.", "In meV per magnetic atom, the energy along c less that along b is made of +0.207 from spin–orbit coupling in second variation and −0.006 from the dipolar fields between the atoms (without a sample's shape). Half the change in each element's spin–orbit energy is Ra −0.022, Fe +0.221, N +0.009. That splits what two elements cause together equally between them, and would add up to the first part if second order were exact.", "Orbital moments are means over a site's atoms, projected on orthogonalised (Löwdin) atomic orbitals, in second variation, and positive where parallel to the atom's spin.", "The dipolar part is summed over the spin density of the run without spin–orbit coupling. It leaves out each atom's field on itself, taking an atom to be all the points that lie nearest to it. With touching spheres as the atoms, it would be −0.003 meV per magnetic atom, in place of −0.006.", "In its projected form, r²SCAN sees the spin density only along the direction that is being tested, so a tilt of the spins away from that direction has no exchange field.", "The finest k-mesh has 1,080 points, with a smearing of 0.05 eV. The directions are compared by their free energies at that smearing. The PAW data and the cutoff, of 561 eV, are the defaults of the DFT code.", "The remaining notes are on the crystal's structure and ground state.", "Without a U, the gap in r²SCAN of a compound with moments on an open d shell can be several times too narrow."]}, "run_times": {"this_property": ["r²SCAN single point (10 atoms, 135 k-points, spin-polarised): 19 s on 4 vCPUs (Intel Xeon).", "NumPy and SciPy, dipolar sum over the spin density: 5 s on 4 vCPUs (Intel Xeon).", "r²SCAN single point with force-theorem magnetic anisotropy, continued from the converged state (10 atoms, 135 k-points, 1,080-point k-mesh for the non-self-consistent bands, spin-polarised): 2.6 min on 4 vCPUs (Intel Xeon).", "Together these used 12 vCPU-minutes."]}}